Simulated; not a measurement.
{"formula": "Na3SbSe4", "space_group": "I-43m", "property": "spin–orbit splittings at the band edges", "method": {"name": "r²SCAN with spin–orbit coupling", "program": "dft", "known_error": "In our tests on 11 semiconductors with no atom heavier than tellurium, r²SCAN's split-off energies were typically 5% under the measured ones (in Carrier and Wei, arXiv:cond-mat/0403409), while its gaps are usually too narrow, and its spin splittings have had only one test against measurement (Sakano et al., arXiv:1205.3005)."}, "notes": ["The bands, and so the gap, were made self-consistent with spin–orbit coupling, with no atom moved.", "The remaining notes are on the crystal's structure and ground state.", "The gap in r²SCAN+rVV10 is typically 20 to 30% too narrow, by our tests."], "values": {"r²SCAN_gap_without_the_coupling_eV": 1.38, "r²SCAN_gap_with_the_coupling_eV": 1.33, "valence_top_at": "H", "conduction_bottom_at": "H", "valence_split_off_energy_eV": 0.22, "valence_spin_splitting_meV": 0, "conduction_spin_splitting_meV": 0, "conduction_spin_splitting_coefficient_α_eV_Å": "under 0.05"}, "structure": {"cell": {"a": 7.425}, "sites": [["Na", "6b", 0, 0.5, 0.5], ["Sb", "2a", 0, 0, 0], ["Se", "8c", 0.1936, 0.1936, 0.1936]], "relaxed_in": "r²SCAN+rVV10", "starting_structure": "a measured one from the Crystallography Open Database"}, "ground_state": {"method": "r²SCAN+rVV10", "program": "dft", "energy_above_hull_meV_per_atom": 0, "magnetic_order": "none"}, "notes_on_the_results": {"notes": ["Without the coupling, the valence edge at H is a threefold level. With it, the edge there is fourfold, counting spins, and a twofold level lies 221 meV lower, which is the split-off energy.", "Without the coupling, the conduction edge isn't a threefold level that lies clear of the other bands, so it gets no split-off energy.", "Spins at the valence edge: the band's two branches lie within 1 meV of each other. At H the level is fourfold, or nearly, so no one linear coefficient describes it.", "Spins at the conduction edge: the band's two branches lie within 1 meV of each other. Near H they have no splitting that is linear in k, or one with a coefficient under 0.05 eV Å."]}, "run_times": {"this_property": ["r²SCAN single point, 2 runs (8 atoms): 6 s (4×4×4 k-mesh) and 8 s (6×6×6 k-mesh) on 4 vCPUs (AMD EPYC).", "r²SCAN single point with band energies, 2 runs (8 atoms, 4×4×4 k-mesh): 7 s (bands at 10 k-points) and 11 s (bands at 32 k-points) on 4 vCPUs (AMD EPYC).", "r²SCAN+SOC single point with band energies (8 atoms, 4×4×4 k-mesh, with a search for the band edges over many further k-points): 11 s on 16 vCPUs (AMD EPYC).", "Together these used 5.1 vCPU-minutes."]}}